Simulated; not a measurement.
{"formula": "RbPbInCl4", "space_group": "I4mm", "property": "effective masses", "method": {"name": "r²SCAN+rVV10 without spin–orbit coupling or phonons, as the bare bands' conductivity masses, averaged over each edge's carriers at 300 K", "program": "The DFT code and BoltzTraP2 26.3.1", "known_error": "Without spin–orbit coupling, masses in compounds of Tl, Pb, Bi, Po or At can be far off, and in our tests on two lead chalcogenides were about four times the measured ones or more."}, "notes": ["A carrier's mass is the harmonic mean over directions.", "The distance to the next band is the least at one k-point, among the states within 0.1 eV of the edge.", "Spin–orbit coupling on its heavy atoms can change the masses markedly.", "Values are capped at 50 mₑ. A heavier mass is only rough, and the interpolation's noise can make it far too light.", "Coordinates of k are in the reciprocal axes of the conventional cell.", "The remaining notes are on the crystal's structure and ground state.", "Without spin–orbit coupling, the gap in r²SCAN+rVV10 of a halide of Tl or Pb is typically about 10% too narrow.", "With spin–orbit coupling a gap in r²SCAN+rVV10 is usually too narrow, so it needn't be nearer the real one than the gap without."], "caution": "Some of these results are doubtful; see the notes after them.", "structure": {"cell": {"a": 5.571, "c": 16.135}, "sites": [["Rb", "2a", 0, 0, 0], ["Pb", "2a", 0, 0, 0.3644], ["In", "2a", 0, 0, 0.7174], ["Cl", "2a", 0, 0, 0.195], ["Cl", "2a", 0, 0, 0.5534], ["Cl", "4b", 0, 0.5, 0.3814]], "relaxed_in": "r²SCAN+rVV10", "starting_structure": "a calculated one from the Alexandria database"}, "values": {"electron_mass_mₑ": 1.1, "electron_masses_by_direction_mₑ": {"in the ab plane": 0.75, "along c": "over 50"}, "electron_density_of_states_mass_mₑ": 4.0, "effective_density_of_conduction_states_at_300_K_per_cm3": 2e+20, "conduction_bottom_at": "zone-boundary point k = (0.5, 0, 0.5)", "distance_to_the_next_conduction_band_eV": 0.0, "hole_mass_mₑ": 0.39, "hole_masses_by_direction_mₑ": {"in the ab plane": 0.26, "along c": "over 50"}, "hole_density_of_states_mass_mₑ": 1.1, "effective_density_of_valence_states_at_300_K_per_cm3": 3e+19, "valence_top_at": "zone-boundary point k = (0.5, 0.5, 0.5)", "distance_to_the_next_valence_band_eV": 1.14}, "ground_state": {"method": "r²SCAN+rVV10", "program": "dft", "energy_above_hull_meV_per_atom": 127, "magnetic_order": "none"}, "notes_on_the_results": {"notes": ["Electrons, whose edge lies at the zone-boundary point k = (0.5, 0, 0.5): 0.75 mₑ in the ab plane and over 170 along c, with a harmonic mean of 1.13. Their density-of-states mass, with all bands and valleys, is 3.97 mₑ. At the edge's own wavevector, the next band lies 0.74 eV higher. Among the states within 0.1 eV of the edge, that vertical distance falls to zero.", "Holes, whose edge lies at the zone-boundary point k = (0.5, 0.5, 0.5): 0.26 mₑ in the ab plane and 180 along c, with a harmonic mean of 0.39. Their density-of-states mass, with all bands and valleys, is 1.13 mₑ. At the edge's own wavevector, the next band lies 1.24 eV lower. Among the states within 0.1 eV of the edge, that vertical distance falls to about 1.14 eV.", "HSE06 puts the conduction bottom at zone-boundary point k = (0.5, 0.5, 0), so the electrons' masses may differ from these.", "HSE06 puts the valence top at zone-boundary point k = (0.5, 0.5, 0), so the holes' masses may differ from these."]}, "run_times": {"this_property": ["r²SCAN+rVV10 single point with band energies, 2 runs (7 atoms, 32 k-points): 7 s (bands at 1 k-point) and 12 s (bands at 30 k-points) on 4 vCPUs (Intel Xeon).", "r²SCAN+rVV10 single point with band energies, 5 runs (7 atoms, 32 k-points): from 6 s (bands at 167 k-points) to 23 s (bands at 320 k-points) on 16 vCPUs, summing to 68 s.", "BoltzTraP2, band interpolation and Boltzmann transport (7 atoms, 3 bands, 670 irreducible k-points): 12 s on 4 vCPUs (AMD EPYC).", "Together these used 20 vCPU-minutes."]}}